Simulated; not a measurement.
{"formula": "CuTi4S8", "space_group": "F-43m", "property": "phonon-limited electrical resistivity", "method": {"name": "Harmonic phonons and their coupling to the electrons by linear response in r²SCAN, without spin–orbit coupling, and then the Boltzmann equation, whose result our own script scales to the converged plasma energy", "program": "dft", "known_error": "In our tests it gave 0.35 to 1.6 times the measured resistivities of 37 compounds, and typically 0.85 times."}, "notes": ["The mesh of phonons stands for a supercell 14 Å wide. The electrons' smearing of 0.4 eV, with which the phonons were calculated, can hide a weak charge-density wave. For the sums over the Fermi surface, the phonons and their coupling were interpolated onto a much denser mesh.", "The wire is a square one along an edge of the cubic cell, whose walls scatter every electron diffusely. Wires in other directions may differ: in our two tests on cubic metals, they gave up to 7% more in NiAl, and about twice as much in ReO₃.", "In our tests on 20 superconductors, λ in r²SCAN was typically 1.5 times the value inferred from experiment."], "caution": "Some of these results are doubtful; see the notes after them.", "structure": {"cell": {"a": 9.918}, "sites": [["Cu", "4a", 0, 0, 0], ["Ti", "16e", 0.3785, 0.3785, 0.3785], ["S", "16e", 0.1302, 0.1302, 0.1302], ["S", "16e", 0.6216, 0.6216, 0.6216]], "relaxed_in": "r²SCAN", "starting_structure": "a calculated one from the Alexandria database"}, "values": {"resistivity_300K_microohm_cm": 130, "resistivity_rise_300K_percent_per_K": 0.38, "resistivity_77K_microohm_cm": 16, "resistivity_of_8nm_wire_along_best_of_three_axes_300K_microohm_cm": 160, "current_weighted_mean_free_path_300K_nm": 3.2, "drude_lifetime_300K_fs": 8.7, "electronic_thermal_conductivity_by_wiedemann_franz_300K_W_per_m_K": 5.6, "plasma_energy_eV": 2.1, "root_mean_square_fermi_speed_1e6_m_per_s": 0.27, "states_of_both_spins_at_fermi_level_per_eV_per_atom": 0.44, "electron_phonon_coupling_lambda": 0.5, "transport_electron_phonon_coupling": 0.53, "phonon_energy_below_which_half_of_the_transport_coupling_lies_meV": 24, "phonon_energy_below_which_half_of_the_resistivity_at_77K_lies_meV": 14}, "ground_state": {"method": "r²SCAN", "program": "dft", "energy_above_hull_meV_per_atom": 0, "magnetic_order": "none"}, "notes_on_the_results": {"notes": ["In μΩ cm, the resistivity is 1207 times the transport coupling, λ_tr, over the square of the plasma energy in eV, times 0.93 for how fully 300 K excites the phonons, and times 0.94 for the rest: the current favours the states that scatter least, and the bands change within kT of the Fermi level. The rise with temperature and the value at 77 K are by Ziman's formula, which at 77 K lay 10 to 80% above the full Boltzmann equation in our tests.", "The mean free path isn't scaled to the converged plasma energy, and its convergence with the mesh for the Fermi surface wasn't checked. With an eighth of the points on the mesh for the Fermi surface, the resistivity comes out 4% lower, and the wire's differs by 3%. The full mesh's density of states is within 3% of the converged one. The phonons' own mesh wasn't refined."]}, "run_times": {"this_property": ["r²SCAN single point, 2 runs (13 atoms): 13 s (4×4×4 k-mesh) and 22 s (7×7×7 k-mesh) on 4 vCPUs (Intel Xeon).", "r²SCAN relaxation (13 atoms, 6×6×6 k-mesh, 2 steps): 12 s on 16 vCPUs (Intel Xeon).", "r²SCAN DFPT electron–phonon coupling with its ground state, Boltzmann resistivity and Eliashberg equations (13 atoms, 4×4×4 k-mesh, 2×2×2 q-mesh, 12×12×12 fine k- and q-mesh): 45 min on 16 vCPUs (Intel Xeon).", "Together these used 12 vCPU-hours."]}}